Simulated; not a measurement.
{"formula": "AgZnGaTe3", "space_group": "Cm", "property": "point defect", "of": {"defect": "V on Zn's site"}, "method": {"name": "r²SCAN+rVV10 supercell at one k-point, searched from several starting structures in PBEsol, corrected for its size, and set against HSE06's band edges", "program": "VASP 6.6.1, with our DFT code for the band edges and the permittivity, and pydefect 0.10.1 for the correction", "known_error": "Twenty-nine levels of Ti to Cu, nearly all in tetrahedral semiconductors, were 0.2 eV from measured ones on average, but both in gaps of over 3.5 eV were 0.8 too high; formation energies were 0.5 eV off for Schottky and Frenkel pairs, nearly all in halides, and a like calculation of neutral oxygen vacancies was 0.8 eV off."}, "notes": ["Where V has a partly filled d or f shell, its levels are less sure, since r²SCAN misplaces such a shell.", "The remaining notes are on the crystal's structure and ground state.", "r²SCAN+rVV10 puts Cu's and Ag's filled d levels too high, so such a compound's gap is typically 0.6 to 1.1 eV too narrow, and can close.", "With spin–orbit coupling a gap in r²SCAN+rVV10 is usually too narrow, so it needn't be nearer the real one than the gap without."], "caution": "Some of these results are doubtful; see the notes after them.", "structure": {"cell": {"a": 14.475, "b": 4.325, "c": 6.264, "beta": 115.54}, "sites": [["Ag", "2a", 0, 0, 0], ["Zn", "2a", 0.3327, 0, 0.3272], ["Ga", "2a", 0.6645, 0, 0.6748], ["Te", "2a", 0.1719, 0, 0.4286], ["Te", "2a", 0.4971, 0, 0.7254], ["Te", "2a", 0.8269, 0, 0.0819]], "relaxed_in": "r²SCAN+rVV10", "starting_structure": "a calculated one, made by putting other elements into a structure from the Materials Project or the Crystallography Open Database and relaxing it with the learned potential PET-OMat"}, "values": {"host_band_gap_eV": 0.98, "stable_charges": [1, 0], "transition_levels": [{"charges": "+1/0", "above_valence_band_eV": 0.19, "below_conduction_band_eV": 0.78}], "formation_energy_with_fermi_level_at_valence_band_top_eV": {"+1": 0.93, "0": 1.12, "-1": 2.48}, "formation_energy_with_fermi_level_in_mid_gap_eV": 1.12, "growth_for_these_energies": {"favours_the_defect": "most", "chemical_potentials_from_elements_at_0_K_eV": {"V": -0.94, "Zn": -0.72}, "in_equilibrium_with": ["the phases into which the crystal would decompose, in its place", "elemental Ag", "solid ZnTe from the Materials Project", "solid AgGaTe₂ from the Materials Project", "solid VTe₂ (structure by analogy)", "solid ZnGa₂Te₄ from the Materials Project"]}, "unpaired_electrons": {"+1": 2, "0": 3}, "capture_of_a_carrier": {"charge_before": 1, "captures": "electron", "zero_phonon_line_eV": 0.78, "relaxation_energy_eV": 0.21, "mean_phonon_energy_meV": 14, "huang_rhys_factor": 14.7, "classical_barrier_to_nonradiative_capture_eV": 0.4, "emission_peak_if_radiative_eV": 0.57, "emission_width_at_300_K_eV": 0.25}}, "ground_state": {"method": "r²SCAN+rVV10", "program": "our DFT code", "energy_above_hull_meV_per_atom": 17, "magnetic_order": "none"}, "notes_on_the_results": {"notes": ["Charges from +3 to −3 were calculated, in a supercell of 48 atoms whose images lie 10.7 Å apart. There, at one mean-value k-point, away from Γ, VASP relaxed 41 defect structures with PBEsol, and then, with r²SCAN+rVV10, the best at each charge that the defect held. A relaxation stops, often at its first step in the second functional, once it is predicted to gain under 4 meV more in the first or 8 meV in the second, and that gain is counted. One that runs out of steps may have up to 50 meV left. The size correction (after Kumagai and Oba) uses a static permittivity of 10.5 to 11.2 by axis, from our DFT code's perturbation theory with r²SCAN. That functional gives this crystal a direct gap of only 0.53 eV, so the permittivity is a rough one, from a coarse k-mesh that avoids the points of high symmetry.", "Aligned by the mean electrostatic potential, HSE06's valence-band top lies 0.27 eV below r²SCAN+rVV10's, and its conduction-band bottom 0.22 eV above r²SCAN+rVV10's, whose gap is 0.49 eV with the supercell's settings. These values leave out spin–orbit coupling, which narrows the ground state's gap by 0.11 eV. Unless it is said below, a deep level stays put while those edges move, so its depth changes by that edge's shift.", "No negative state was found to be stable in the gap (though the crossing (0/−1) lies only 0.38 eV inside the conduction band).", "At a charge of +1, with two unpaired electrons and 85% of the atoms' spin on one V, it has 4 Te at 2.62 to 2.68 Å, where Zn had 4 Te at 2.60 to 2.66 Å. At a charge of 0, with three unpaired electrons and 90% of the atoms' spin on one V, it has 4 Te at 2.67 to 2.74 Å, where Zn had 4 Te at 2.60 to 2.66 Å.", "These energies put the crystal 17 meV per atom above its competing phases of other formulas, which is within the functional's error, so it is taken as level with them, which narrows the chemical potentials' range or fixes them.", "At a charge of +1 the defect can capture an electron from the conduction-band bottom, which frees 0.78 eV. The atoms then move, by 4.7 amu^½ Å in mass-weighted distance, and give 0.21 eV to phonons, so the emission peaks at 0.57 eV. Of that relaxation, 0.04 eV is the correction for the cell's size, mostly for the ions' polarisation beyond it. The motion and its forces are only those within the cell. By the forces that set off that motion, the phonons' mean energy is 14 meV, and so the Huang–Rhys factor is 15. That makes the band 0.13 eV wide at half its height in the cold, and 0.25 eV at 300 K. The two states' parabolas cross 0.40 eV up, which is the classical barrier to capture without light. Any error in HSE06's gap passes into these energies. Stiff modes rule the phonons' mean energy, so the Huang–Rhys factor is a lower bound. This isn't the light of a transition within V's own d or f shells, which wasn't calculated. In our tests in GaN, this method's emission peaks were 0.15 to 0.9 eV too low.", "With the Fermi level at the valence-band top, the formation energy is 3.10 eV at a charge of +3, 4.29 eV at −2 and 6.12 eV at −3. By these runs those charges are never stable, and in a larger cell the defect may not keep them.", "The level (+1/0) lies inside r²SCAN's own valence band, and would leave the gap if it moved with that edge to HSE06's. Only the nearest neighbours are listed, so longer bonds may be left out."]}, "run_times": {"this_property": ["Our DFT code, r²SCAN single point, 2 runs (6 atoms): 7 s (48 k-points) and 25 s (192 k-points) on 4 vCPUs (Intel Xeon).", "Our DFT code, r²SCAN single point with band energies, 3 runs (6 atoms, 135 k-points): from 12 s (bands at 4 k-points) to 43 s (bands at 204 k-points) on 4 vCPUs (Intel Xeon 6975P-C), summing to 71 s.", "Our DFT code, HSE06 single point with band energies (6 atoms, 100 k-points, bands at 3 k-points): 87 s on 16 vCPUs (AMD EPYC).", "Our DFT code, HSE06 single point (6 atoms, 100 k-points): 37 s on 16 vCPUs (AMD EPYC 9R45).", "Our DFT code, r²SCAN DFPT permittivity and Born charges with their ground state (6 atoms, 48 k-points): 2.8 min on 4 vCPUs (AMD EPYC 9R45).", "Our DFT code, r²SCAN DFPT Γ-point phonons with their ground state (6 atoms, 48 k-points): 9.1 min on 4 vCPUs (AMD EPYC 9R45).", "pydefect, finite-size charge corrections, 45 runs: 1 to 4 s each on 4 vCPUs, summing to 1.7 min.", "Its runs, timed or not, include those on the perfect crystal, and any on an element, but not those behind its hull of competing phases."]}}